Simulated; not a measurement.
{"formula": "Y2VPt9", "space_group": "P4/mmm", "property": "electric field gradients and quadrupole couplings", "method": {"name": "r²SCAN", "program": "dft", "known_error": "These runs use the DFT code's usual PAW data, as the ground state did."}, "notes": ["The gradients are for atoms at rest. Vzz is the tensor's principal value of largest size. A coupling is the size of eQVzz/h, for the isotope's tabulated quadrupole moment Q (Stone, IAEA, INDC(NDS)-0833, 2021). A site's number counts its element's sites in the structure's order.", "Spin–orbit coupling is left out, which can move the gradients at and beside Pt. In our tests it moved some heavy elements' by next to nothing, and Bi's in Bi₂Se₃ by over half.", "The gradients are those of the magnetic state, whose order, uneven filling of the orbitals or slight distortion can give a site a gradient or an asymmetry that the structure's symmetry forbids. Where it makes a site's atoms differ, the largest is given. An NQR line leaves out the hyperfine field of that order, which would split it.", "The remaining notes are on the crystal's structure and ground state.", "r²SCAN can give a metal moments that are too large, or that the real one lacks, and can choose the wrong order."], "caution": "Some of these results are doubtful; see the notes after them.", "values": {"sites": {"Y": {"Vzz_1e21_V_per_m2": 0.57, "asymmetry": 0.0}, "V": {"Vzz_1e21_V_per_m2": -3.37, "asymmetry": 0.0, "isotope": "51V", "quadrupole_coupling_size_MHz": 4.24, "highest_NQR_line_MHz": 0.909}, "Pt1": {"Vzz_1e21_V_per_m2": -5.3, "asymmetry": 0.0, "Vzz_axis": "along c"}, "Pt2": {"Vzz_1e21_V_per_m2": -10.5, "asymmetry": 0.27, "Vzz_axis": "at right angles to c"}, "Pt3": {"Vzz_1e21_V_per_m2": -12.5, "asymmetry": 0.0, "Vzz_axis": "along c"}, "Pt4": {"Vzz_1e21_V_per_m2": -7.09, "asymmetry": 0.05, "Vzz_axis": "at right angles to c"}}}, "structure": {"cell": {"a": 4.026, "c": 12.123}, "sites": [["Y", "2g", 0, 0, 0.3295], ["V", "1a", 0, 0, 0], ["Pt", "1c", 0.5, 0.5, 0], ["Pt", "2e", 0, 0.5, 0.5], ["Pt", "2h", 0.5, 0.5, 0.3261], ["Pt", "4i", 0, 0.5, 0.1519]], "relaxed_in": "r²SCAN", "starting_structure": "a calculated one from the Alexandria database"}, "ground_state": {"method": "r²SCAN", "program": "dft", "energy_above_hull_meV_per_atom": 12, "magnetic_order": "antiferromagnetic"}, "notes_on_the_results": {"notes": ["By Löwdin's projections in the DFT code, Pt2's d orbitals hold 9.02 electrons, and dxy + dx²−y² − (dxz + dyz)/2 − dz² is +0.05, with z along the axis of Vzz; Pt3's d orbitals hold 9.03 electrons, and dxy + dx²−y² − (dxz + dyz)/2 − dz² is +0.06, with z along the axis of Vzz; Pt4's d orbitals hold 8.98 electrons, and dxy + dx²−y² − (dxz + dyz)/2 − dz² is +0.05, with z along the axis of Vzz. These counts move charge from anions to cations, so they compare only between sites with like neighbours, and to about 0.03 electron. A positive imbalance makes Vzz more positive, but uneven p orbitals, which aren't counted, often outweigh it.", "The gradient at Pt1, Pt2, Pt3 and Pt4 is what is left of large parts that cancel.", "At Y and V, a coarser mesh of k-points may change the gradient by up to a quarter, or by 0.04 × 10²¹ V/m² where it is small.", "We haven't compared a gradient at Pt1, Pt2, Pt3 and Pt4 with measurement, so the known error doesn't cover it."]}, "run_times": {"this_property": ["r²SCAN single point with electric field gradients (24 atoms, 484 k-points, spin-polarised): 5.0 min on 16 vCPUs (Intel Xeon).", "r²SCAN single point with electric field gradients on a coarser k-mesh as a check (24 atoms, 242 k-points, spin-polarised): 1.7 min on 16 vCPUs (Intel Xeon).", "r²SCAN single point (24 atoms, 242 k-points, spin-polarised): 58 s on 16 vCPUs (AMD EPYC).", "Together these used 2.0 vCPU-hours."]}}